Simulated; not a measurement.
{"series": "A molecule breaks one of a surface atom's bonds (the etchant: HX; the proton's relay: none; the surface: Si(100)-(2×1), with one H on each dimer atom; the site: 1; the bond: to *SiH (a dimer bond); the atom's end groups: X; the atom's bonds to the solid: 3)", "what_changes": "the halogen X", "about": "These values are gathered from the members' own records, and the series may have further members that aren't given here. A pair of members is compared in the methods that have both. The methods disagree on it if two put it in opposite orders, each by more than any stated margin, and it's otherwise too close to tell if one is within that margin. Signs are counted likewise. A percentage is null where the mean size is within the margin. Agreement between methods doesn't show that they're right.", "quantities": [{"quantity": "the reaction energy, in eV", "methods_and_checks": ["Plane-wave PAW DFT on slabs in VASP 6.6.1, with no zero-point terms. A learned potential proposed the structures, r²SCAN+rVV10 converged them, and any other method is a single point on those. Where 17 saddles from the same search were set against experiments, mostly for small molecules on silicon and metals, r²SCAN+rVV10's energy from the gas was off by 0.38 eV on average (70% of their mean size), and too low in 16. Against seven measured activation energies of eliminations from silanes, halodisilanes and germanes in the gas, r²SCAN+rVV10 with zero-point terms was off by 0.18 eV on average (8%), and missed our mark on the changes between like reactions (0.28 eV off, or about 100% of their mean size). On those molecules ωB97M-V (7%) and CCSD(T) (5%) met our marks. The highest step of one atom's removal didn't predict the measured activation energies of eight whole etches of Si and SiO₂, and missed our mark. Three of those, all by halogens or their atoms, had a stage for which no path to a stable product was found, and the other five were off by 0.8 eV on average (about 80%). These checks, and any counts of repeated searches, are from calculations in our DFT code, another code. The quickest 26 of 28 steps that were searched afresh in both codes had the same sort of outcome, though in one a search found only a part of the path. Their r²SCAN+rVV10 barriers and other energies differed by a mean 0.018 eV (under 2%), and by at most 0.05 eV but for two reaction energies (0.13 and 0.28 eV), whose searches probably found different products. The other 2 weren't compared. RPBE has no dispersion term, so can put a state that dispersion binds, as it does a large adsorbed molecule, far too high. The methods' agreement is therefore also counted without it."], "members": [{"member": "Br", "note": "Its own record lists a doubt.", "r²SCAN+rVV10": -0.58, "HSE06-D3(BJ)": -0.68, "rev-vdW-DF2": -0.56, "RPBE": 0.27}, {"member": "I", "note": "Its own record lists a doubt.", "r²SCAN+rVV10": -0.15, "HSE06-D3(BJ)": -0.41, "rev-vdW-DF2": -0.21, "RPBE": 0.72}], "agreement": {"margin": 0.03, "all methods but RPBE": {"on_each_member's_sign": {"agree": 2, "disagree": 0}, "on_each_pair's_order": {"agree": 1, "disagree": 0}}, "all methods": {"on_each_member's_sign": {"agree": 0, "disagree": 2}, "on_each_pair's_order": {"agree": 1, "disagree": 0}}, "HSE06-D3(BJ) against r²SCAN+rVV10": {"on_each_member's_sign": {"agree": 2, "disagree": 0}, "on_each_pair's_order": {"agree": 1, "disagree": 0}, "mean_difference": -0.18, "mean_absolute_difference_as_percent_of_the_mean_size": 49.3, "mean_absolute_difference_in_changes_between_members_as_percent_of_their_mean_size": 37.2}, "rev-vdW-DF2 against r²SCAN+rVV10": {"on_each_member's_sign": {"agree": 2, "disagree": 0}, "on_each_pair's_order": {"agree": 1, "disagree": 0}, "mean_difference": -0.02, "mean_absolute_difference_as_percent_of_the_mean_size": 11.0, "mean_absolute_difference_in_changes_between_members_as_percent_of_their_mean_size": 18.6}, "RPBE against r²SCAN+rVV10": {"on_each_member's_sign": {"agree": 0, "disagree": 2}, "on_each_pair's_order": {"agree": 1, "disagree": 0}, "mean_difference": 0.86, "mean_absolute_difference_as_percent_of_the_mean_size": 235.6, "mean_absolute_difference_in_changes_between_members_as_percent_of_their_mean_size": 4.7}}}]}